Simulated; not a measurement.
{"title": "HF breaking the last Ge–Si back bond of (*Si)GeF₃, on Si₀.₅Ge₀.₅(100)-(2×1), with one F on each dimer atom (after 2 F₂), at site 3", "sort": "cleavage of the last back bond", "process": "chemical etching, by neutral molecules or atoms in a vacuum, with no ions, light or solvent", "equation": "(*Si)GeF₃ + HF(g) → *SiH + GeF₄(g)", "notation": "A star marks an atom that is bound to the rest of the solid, a dot a dangling bond, and (g) one molecule or atom in the gas.", "surface": "Si₀.₅Ge₀.₅(100)-(2×1), with one F on each dimer atom. It was made from the H-ended face, with F in place of each H. The surface had already been through (*Si)₂(*SiF)GeF + F₂(g) → (*Si)₂GeF₂ + *SiF₂. Then came (*Si)₂GeF₂ + F₂(g) → (*Si)GeF₃ + *SiF. Each earlier step gave the lowest such product that a search found, whatever its barrier.", "molecules": ["HF, hydrogen fluoride"], "series": [{"series": "A molecule breaks one of a surface atom's bonds (the proton's relay: none; the surface: Si₀.₅Ge₀.₅(100)-(2×1), with one F on each dimer atom; the site: 3; the bond: to *Si (a back bond); the atom's end groups: F₃; the atom's bonds to the solid: 1; the earlier steps: 2 × F₂)", "what_changes": "the etchant", "here": "HF"}, {"series": "A molecule breaks one of a surface atom's bonds (the etchant: HF; the proton's relay: none; the atom's end groups: F₃; the atom's bonds to the solid: 1; the earlier steps: 2 × F₂; the kind of bond: one to the solid)", "what_changes": "the surface and its site", "here": "Si₀.₅Ge₀.₅(100)-(2×1), with one F on each dimer atom; site 3; (*Si)GeF₃; bond to *Si (a back bond)"}, {"series": "A molecule breaks one of a surface atom's bonds (the etchant: HF; the proton's relay: none; the surface: Si₀.₅Ge₀.₅(100)-(2×1), with one F on each dimer atom; the site: 3; the atom's end groups at first: F; the kind of bond: one to the solid; the earlier steps' gas: F₂)", "what_changes": "the number of earlier steps on that atom, and where an atom has unlike bonds the one that breaks", "here": "2, (*Si)GeF₃, bond to *Si (a back bond)"}, {"series": "A molecule breaks one of a surface atom's bonds (the etchant: HX; the proton's relay: none; the surface: Si₀.₅Ge₀.₅(100)-(2×1), with one X on each dimer atom; the site: atom 50, (*Si)GeX₃; the bond: to *Si (a back bond); the atom's end groups: X₃; the atom's bonds to the solid: 1; the earlier steps: 2 × X₂)", "what_changes": "the halogen X", "here": "F"}], "method": {"slab": "The slab was cut from the bulk crystal, with 7 atomic layers and an H-capped back. The lowest 2 layers and their H are held. For this record DFT relaxed all but the 32 held atoms of the slab's 84 (Ge₂₈Si₂₈H₁₆F₁₂), in a periodic cell of 11.07 by 11.07 Å at 90° (1.22 nm²) that is 25 Å high.", "dft": "Plane-wave PAW DFT, with a cutoff of 570 eV (around which the plane waves fade out), a 2×2 mesh of k-points shifted from Γ by 0.5 and 0.5 of a step, Gaussian smearing of 0.01 eV and a dipole correction. Each gas is one molecule in a box, at the same cutoff. Structures were converged on r²SCAN+rVV10's own forces, to 0.03 eV/Å unless a doubt says otherwise, by our optimiser, in which a learned potential only chooses the next point. Each energy is then a single point with a search for lower electronic states, magnetic ones included. The values in HSE06-D3(BJ), rev-vdW-DF2, RPBE and ωB97M-V are such single points on r²SCAN+rVV10's structures, and not those methods' own minima or saddles. RPBE has no dispersion term, so can put a state that dispersion binds, as it does a large adsorbed molecule, far too high.", "search": "Paths were searched with the potential PET-MAD (PET-MAD-S 1.6, learned from r²SCAN without spin), with D3(BJ) added. From 1 choice of reacting atoms it relaxed 96 poses with the bonds half made, tried to climb from 2 of them to saddles, and drove the bonds from 26 other starts, and found 5 paths, repeats included. 3 of the lowest paths were then tried in DFT. The record gives one that runs downhill from the gas if there is one, and otherwise the lowest, preferring those without side reactions. Each saddle has a negative curvature in DFT, and was followed down on both sides. A lower path, or another reaction altogether, may exist. Any barrier between the gas and the path's start wasn't searched for in DFT. Beside those counts, a second search from 22 new starts, with another learned potential, offered DFT one further path. The path that is given came from it. The lowest product was also sought by a second search, from new starts.", "clusters": "A value “on a cluster” is the slab's in ωB97M-V, plus the named method's less ωB97M-V's on H10F4GeSi4, which is cut from each structure around the reacting atoms, with H on its 9 cut bonds. A gas is its own cluster. Those runs are the DFT code's, all-electron and scalar-relativistic, with the functionals in x2c-TZVPPall with added diffuse functions, and with no counterpoise correction. CCSD(T) is on restricted Hartree–Fock orbitals, with a frozen core and frozen natural orbitals, in x2c-TZVPPall, and MP2 adds the step to x2c-QZVPPall with diffuse functions, without extrapolating. Whatever the cluster leaves out, such as most of a molecule's binding by dispersion, stays the hybrid's. As a test of the cut, the change from r²SCAN+rVV10 to ωB97M-V in the barrier differs by 0.01 eV between cluster and slab, or 0% of that value.", "zero_point_terms": "They are harmonic, from the vibrations of 10 atoms at and around the reacting bonds, with all the others held.", "warnings": "The optimiser's points go through the program's interface for dynamics, which can warn of a trajectory's energy whenever the search jumps to an unrelated structure. A real change of electronic state at a given structure shows against its single point, and is then listed as a doubt."}, "known_errors": ["Where 17 saddles from the same search were set against experiments, mostly for small molecules on silicon and metals, r²SCAN+rVV10's energy from the gas was off by 0.38 eV on average (70% of their mean size), and too low in 16. Against seven measured activation energies of eliminations from silanes, halodisilanes and germanes in the gas, r²SCAN+rVV10 with zero-point terms was off by 0.18 eV on average (8%), and missed our mark on the changes between like reactions (0.28 eV off, or about 100% of their mean size). On those molecules ωB97M-V (7%) and CCSD(T) (5%) met our marks. The highest step of one atom's removal didn't predict the measured activation energies of eight whole etches of Si and SiO₂, and missed our mark. Three of those, all by halogens or their atoms, had a stage for which no path to a stable product was found, and the other five were off by 0.8 eV on average (about 80%).", "In a random 44 steps with a whole barrier, a harder search from another seed moved that by a mean 0.04 eV (3%), and lowered no highest saddle by over 0.05 eV, but in two it found only a barrier 0.3 or 0.5 eV (5 or 48%) higher. Of eight with a partial or stray path, it lowered one by 1.05 eV (75% of those barriers' mean). Of 11 with no barrier, it gave a saddle in one. ", "Energies are electronic ones, extrapolated to no smearing, with no zero-point, thermal or entropy terms and no spin–orbit coupling. They hold for this slab and coverage, and the slab's size wasn't varied for this case.", "A surface that earlier steps prepared may not be in its lowest form. ", "The earlier steps leave the group in a pit, where its neighbours' new atoms can press on it, and its leaving relieves that strain. "], "doubts": ["The alloy is one random arrangement, with each layer half Ge and every dimer Si–Ge, whereas Ge gathers at a real face."], "reacting_bonds": {"mechanism_searched": "The reacting Ge atom gains F, and the Si atom from which it parts gains H.", "site_and_mechanism": "directly", "bonds_to_form": ["Ge50–F85", "Si42–H86"], "bonds_to_break": ["F85–H86", "Ge50–Si42"]}, "outcome": "One saddle was found on the path.", "values": [{"quantity": "barrier", "definition": "The energy of the saddle less that of the adsorbed complex. The path itself starts 0.06 eV above the latter, and no barrier between those two was calculated.", "eV": {"r²SCAN+rVV10": 2.04, "CCSD(T) on a cluster": 2.43, "HSE06-D3(BJ)": 2.19, "rev-vdW-DF2": 1.96, "RPBE": 1.93, "ωB97M-V": 2.35}, "agreement": "The slab's 4 methods with dispersion span 0.39 eV, or 19% of r²SCAN+rVV10's value.", "zero_point_term_to_add_eV": {"r²SCAN+rVV10": -0.15}}, {"quantity": "saddle's energy from the gas", "definition": "The energy of the saddle less that of the reactants apart. It's negative where the saddle lies below the gas's level.", "eV": {"r²SCAN+rVV10": 1.65, "CCSD(T) on a cluster": 2.13, "HSE06-D3(BJ)": 1.95, "rev-vdW-DF2": 1.7, "RPBE": 2.03, "ωB97M-V": 2.01}, "agreement": "The slab's 4 methods with dispersion agree on the sign, and span 0.36 eV, or 22% of r²SCAN+rVV10's value. RPBE, without dispersion, has the same sign as r²SCAN+rVV10.", "zero_point_term_to_add_eV": {"r²SCAN+rVV10": -0.08}}, {"quantity": "reverse barrier", "definition": "The energy of the saddle less that of the path's end.", "eV": {"r²SCAN+rVV10": 2.13, "CCSD(T) on a cluster": 2.66, "HSE06-D3(BJ)": 2.35, "rev-vdW-DF2": 2.05, "RPBE": 2.54, "ωB97M-V": 2.46}, "agreement": "The slab's 4 methods with dispersion span 0.41 eV, or 19% of r²SCAN+rVV10's value.", "zero_point_term_to_add_eV": {"r²SCAN+rVV10": -0.1}}, {"quantity": "largest rise", "definition": "Each method's own largest rise from one state to a later one, between the reactants and the products, among the states that it calculated. In r²SCAN+rVV10 it's from the adsorbed complex to the saddle.", "eV": {"r²SCAN+rVV10": 2.04, "CCSD(T) on a cluster": 2.43, "HSE06-D3(BJ)": 2.19, "rev-vdW-DF2": 1.96, "RPBE": 2.03, "ωB97M-V": 2.35}, "agreement": "The slab's 4 methods with dispersion span 0.39 eV, or 19% of r²SCAN+rVV10's value.", "zero_point_term_to_add_eV": {"r²SCAN+rVV10": -0.15}}, {"quantity": "adsorption energy", "definition": "The energy of the adsorbed complex less that of the reactants apart. It's negative where the gas binds, before it reacts. Only places near the reacting sites were searched.", "eV": {"r²SCAN+rVV10": -0.39, "CCSD(T) on a cluster": -0.3, "HSE06-D3(BJ)": -0.25, "rev-vdW-DF2": -0.27, "RPBE": 0.11, "ωB97M-V": -0.34}, "agreement": "The slab's 4 methods with dispersion agree on the sign, and span 0.14 eV, or 36% of r²SCAN+rVV10's value. RPBE, without dispersion, has the opposite sign to r²SCAN+rVV10.", "zero_point_term_to_add_eV": {"r²SCAN+rVV10": 0.07}}, {"quantity": "reaction energy", "definition": "The energy of the products apart less that of the reactants apart. It's negative where the step releases energy. The surface after was relaxed from this path's end, and may not be in its lowest form.", "eV": {"r²SCAN+rVV10": 0.05, "CCSD(T) on a cluster": -0.03, "HSE06-D3(BJ)": 0.02, "rev-vdW-DF2": 0.0, "RPBE": -0.8, "ωB97M-V": 0.06}, "agreement": "The slab's 4 methods with dispersion span 0.06 eV. RPBE, without dispersion, has the opposite sign to r²SCAN+rVV10. CCSD(T) on a cluster has the opposite sign to r²SCAN+rVV10.", "zero_point_term_to_add_eV": {"r²SCAN+rVV10": 0.0}}, {"quantity": "reaction energy before anything leaves", "definition": "The energy of the path's end less that of the reactants apart.", "eV": {"r²SCAN+rVV10": -0.48, "CCSD(T) on a cluster": -0.52, "HSE06-D3(BJ)": -0.4, "rev-vdW-DF2": -0.35, "RPBE": -0.51, "ωB97M-V": -0.45}, "agreement": "The slab's 4 methods with dispersion agree on the sign, and span 0.13 eV, or 27% of r²SCAN+rVV10's value. RPBE, without dispersion, has the same sign as r²SCAN+rVV10.", "zero_point_term_to_add_eV": {"r²SCAN+rVV10": 0.03}}, {"quantity": "desorption energy of what leaves", "definition": "The energy of the products apart less that of the path's end. It includes the surface's relaxation afterwards, and no barrier to it was searched for.", "eV": {"r²SCAN+rVV10": 0.53, "CCSD(T) on a cluster": 0.49, "HSE06-D3(BJ)": 0.43, "rev-vdW-DF2": 0.35, "RPBE": -0.3, "ωB97M-V": 0.51}, "agreement": "The slab's 4 methods with dispersion agree on the sign, and span 0.18 eV, or 34% of r²SCAN+rVV10's value. RPBE, without dispersion, has the opposite sign to r²SCAN+rVV10.", "zero_point_term_to_add_eV": {"r²SCAN+rVV10": -0.02}}], "rate_constants": {"about": "log₁₀ of rates in s⁻¹ over one saddle at one site, by harmonic transition-state theory. Each takes its method's energies, and r²SCAN+rVV10's quantum vibrations of the atoms that the zero-point terms cover, with those under 50 cm⁻¹ raised to that. The spread is that of the methods with dispersion. It isn't the whole error, since tunnelling, other paths, anharmonic motion and the other atoms' entropy are left out. None is given where a barrier is too low for the theory, or from a molecule that the method binds by under 3kT. They haven't been checked against measurements, and aren't rates of growth or etching.", "tables": [{"of": "From the gas over the saddle. It's for a free site and an ideal gas at 1 Torr, and holds while adsorbed molecules mostly desorb again. None is given where they would mostly fill the site.", "rates": [{"celsius": 25, "log10_per_second": {"r²SCAN+rVV10": -23.6, "CCSD(T) on a cluster": -31.8, "HSE06-D3(BJ)": -28.7, "rev-vdW-DF2": -24.4, "RPBE": -30.1, "ωB97M-V": -29.8}, "spread_in_decades": 8.2}, {"celsius": 250, "log10_per_second": {"r²SCAN+rVV10": -12.3, "CCSD(T) on a cluster": -17.0, "HSE06-D3(BJ)": -15.2, "rev-vdW-DF2": -12.8, "RPBE": -16.0, "ωB97M-V": -15.9}, "spread_in_decades": 4.7}, {"celsius": 600, "log10_per_second": {"r²SCAN+rVV10": -6.2, "CCSD(T) on a cluster": -9.0, "HSE06-D3(BJ)": -7.9, "rev-vdW-DF2": -6.5, "RPBE": -8.4, "ωB97M-V": -8.3}, "spread_in_decades": 2.8}]}, {"of": "From the adsorbed complex over the saddle. The molecule can desorb instead, so this doesn't rank gases by how readily they react.", "rates": [{"celsius": 25, "log10_per_second": {"r²SCAN+rVV10": -19.6, "CCSD(T) on a cluster": -26.2, "HSE06-D3(BJ)": -22.2, "rev-vdW-DF2": -18.3, "RPBE": null, "ωB97M-V": -24.8}, "spread_in_decades": 7.9}, {"celsius": 250, "log10_per_second": {"r²SCAN+rVV10": -5.8, "CCSD(T) on a cluster": -9.6, "HSE06-D3(BJ)": -7.3, "rev-vdW-DF2": -5.1, "RPBE": null, "ωB97M-V": -8.8}, "spread_in_decades": 4.5}, {"celsius": 600, "log10_per_second": {"r²SCAN+rVV10": 1.5, "CCSD(T) on a cluster": -0.7, "HSE06-D3(BJ)": null, "rev-vdW-DF2": null, "RPBE": null, "ωB97M-V": -0.3}}]}, {"of": "Backwards from the path's end over the saddle. The molecule can desorb instead, so this doesn't rank gases by how readily they react.", "rates": [{"celsius": 25, "log10_per_second": {"r²SCAN+rVV10": -22.2, "CCSD(T) on a cluster": -31.1, "HSE06-D3(BJ)": -25.9, "rev-vdW-DF2": -20.8, "RPBE": null, "ωB97M-V": -27.8}, "spread_in_decades": 10.3}, {"celsius": 250, "log10_per_second": {"r²SCAN+rVV10": -7.3, "CCSD(T) on a cluster": -12.4, "HSE06-D3(BJ)": -9.5, "rev-vdW-DF2": -6.5, "RPBE": null, "ωB97M-V": -10.5}, "spread_in_decades": 5.9}, {"celsius": 600, "log10_per_second": {"r²SCAN+rVV10": 0.6, "CCSD(T) on a cluster": -2.4, "HSE06-D3(BJ)": -0.7, "rev-vdW-DF2": 1.1, "RPBE": null, "ωB97M-V": -1.3}, "spread_in_decades": 3.5}]}]}, "notes": ["A separate search over sites and conformers found no product of this equation alone that lies more than 0.05 eV below this path's."], "states": {"about": "All of these are r²SCAN+rVV10's, unless a key names another method. An atom's number is its place in the cell, and a bonded neighbour is any atom within about 1.3 times the sum of the covalent radii, which at a saddle can be a mere contact. Energies count from the surface before the step, with any arriving gas far away. An imaginary wavenumber is from DFT's curvature along a direction that the optimiser's model gave, so its size is a lower limit. Stiff vibrations are the harmonic ones above 1300 cm⁻¹, of the atoms around the reacting bonds alone. Bader's charges are left out where their basins were doubtful, and on a slab with covalent bonds between like atoms, where their signs can mislead. Löwdin's are on another scale, and are too positive by the electrons that their orbitals miss, as their mean shows. A slab's gap and edges are those of the whole thin slab at its k-points, surface states and underside included, so they aren't the material's own. Those points omit Γ, so they can overstate even the slab's gap, and serve only to compare states. Where a molecule has no bound empty level, its LUMO is a state of its box. The dipole is the whole cell's, and is positive where its positive end is on top.", "in_order": [{"state": "the surface before the step", "is": "a minimum", "lengths_Å": {"Ge50–Si42": 2.38}, "bonded_neighbours_Å": {"Si42": "Si49 2.35, Si34 2.37, Si37 2.37, Ge50 2.38", "Ge50": "F74 1.70, F83 1.74, F81 1.75, Si42 2.38"}, "loewdin_charges_e": {"Si42": -0.05, "Ge50": 1.48, "mean of all atoms": 0.04}, "gap_eV": {"r²SCAN+rVV10": 1.54, "HSE06-D3(BJ)": 1.96}, "band_edges_from_the_vacuum_eV": {"r²SCAN+rVV10": {"highest_filled": -7.15, "lowest_empty": -5.61}, "HSE06-D3(BJ)": {"highest_filled": -7.51, "lowest_empty": -5.55}}, "dipole_e_Å": -1.47}, {"state": "the arriving gas", "is": "a molecule of HF", "lengths_Å": {"F85–H86": 0.92}, "stiff_vibrations_per_cm": [4095], "bonded_neighbours_Å": {"F85": "H86 0.92", "H86": "F85 0.92"}, "loewdin_charges_e": {"F85": -0.46, "H86": 0.53, "mean of all atoms": 0.04}, "homo_lumo_gap_eV": {"r²SCAN+rVV10": 9.73, "HSE06-D3(BJ)": 10.74}}, {"state": "the adsorbed complex", "is": "a minimum off the path, the lowest that was found with the gas whole, which may lie at another site", "energy_eV": -0.39, "lengths_Å": {"F85–H86": 0.94, "H86–F74": 1.68, "F85–Ge52": 2.82}, "stiff_vibrations_per_cm": [3696], "bonded_neighbours_Å": {"Ge52": "F76 1.73, Ge44 2.42, Ge45 2.46, Si49 2.48", "F74": "Ge50 1.74", "F85": "H86 0.94", "H86": "F85 0.94"}, "loewdin_charges_e": {"Ge52": 0.62, "F74": -0.44, "F85": -0.46, "H86": 0.49, "mean of all atoms": 0.04}, "gap_eV": {"r²SCAN+rVV10": 1.51, "HSE06-D3(BJ)": 1.94}, "dipole_e_Å": -1.37}, {"state": "the path's start", "is": "a minimum", "energy_eV": -0.33, "lengths_Å": {"Ge50–F85": 4.08, "Si42–H86": 5.08, "F85–H86": 0.94, "Ge50–Si42": 2.38}}, {"state": "the saddle", "is": "a saddle", "energy_eV": 1.65, "lengths_Å": {"Ge50–F85": 2.06, "Si42–H86": 1.78, "F85–H86": 1.27, "Ge50–Si42": 2.7}, "angles_deg": {"H86–F85–Ge50": 62, "Si42–Ge50–F85": 78, "F85–H86–Si42": 171, "Ge50–Si42–H86": 43}, "imaginary_wavenumber_per_cm": 1070, "bonded_neighbours_Å": {"Si42": "H86 1.78, Si49 2.37, Si34 2.38, Si37 2.39, Ge50 2.70", "Ge50": "F81 1.69, F83 1.70, F74 1.74, F85 2.06, H86 1.85, Si42 2.70", "F85": "H86 1.27, Ge50 2.06", "H86": "F85 1.27, Si42 1.78, Ge50 1.85"}, "loewdin_charges_e": {"Si42": -0.03, "Ge50": 1.7, "F85": -0.46, "H86": 0.22, "mean of all atoms": 0.04}, "gap_eV": {"r²SCAN+rVV10": 1.51, "HSE06-D3(BJ)": 1.93}, "dipole_e_Å": -1.47}, {"state": "the path's end", "is": "a minimum", "energy_eV": -0.48, "lengths_Å": {"Ge50–F85": 1.7, "Si42–H86": 1.47, "F85–H86": 3.99, "Ge50–Si42": 4.91}, "stiff_vibrations_per_cm": [2315], "bonded_neighbours_Å": {"Si42": "H86 1.47, Si49 2.34, Si37 2.35, Si34 2.36", "Ge50": "F81 1.68, F74 1.69, F83 1.69, F85 1.70", "F85": "Ge50 1.70", "H86": "Si42 1.47"}, "loewdin_charges_e": {"Si42": 0.08, "Ge50": 2.0, "F85": -0.46, "H86": -0.01, "mean of all atoms": 0.04}, "gap_eV": {"r²SCAN+rVV10": 1.56, "HSE06-D3(BJ)": 1.98}, "dipole_e_Å": -1.23}, {"state": "the surface after the step", "is": "a minimum", "lengths_Å": {"Si42–H86": 1.48}, "stiff_vibrations_per_cm": [2272], "bonded_neighbours_Å": {"Si42": "H86 1.48, Si49 2.34, Si37 2.35, Si34 2.36", "H86": "Si42 1.48"}, "loewdin_charges_e": {"Si42": 0.08, "H86": -0.01, "mean of all atoms": 0.04}, "gap_eV": {"r²SCAN+rVV10": 1.55, "HSE06-D3(BJ)": 1.97}, "band_edges_from_the_vacuum_eV": {"r²SCAN+rVV10": {"highest_filled": -6.87, "lowest_empty": -5.32}, "HSE06-D3(BJ)": {"highest_filled": -7.22, "lowest_empty": -5.25}}, "dipole_e_Å": -1.27}, {"state": "the leaving gas", "is": "a molecule of GeF₄", "lengths_Å": {"Ge50–F85": 1.69}, "bonded_neighbours_Å": {"Ge50": "F83 1.69, F74 1.69, F81 1.69, F85 1.69", "F85": "Ge50 1.69"}, "loewdin_charges_e": {"Ge50": 2.04, "F85": -0.45, "mean of all atoms": 0.05}, "homo_lumo_gap_eV": {"r²SCAN+rVV10": 8.29, "HSE06-D3(BJ)": 9.84}}]}, "structures": {"about": "Positions in Å of the reacting groups and the atoms that hold them, with the vacuum along +z. The minima and saddles are r²SCAN+rVV10's. The slab is periodic in its plane, so two bonded atoms may be printed a cell apart.", "the path's start": "Si34 5.47 8.30 12.57; Si37 8.36 5.61 12.47; Si42 6.78 6.77 13.81; Si49 5.93 4.98 15.07; Ge50 6.99 8.07 15.80; F74 7.84 7.72 17.23; F81 7.25 9.81 15.62; F83 5.32 8.21 16.24; F85 8.93 11.65 16.03; H86 8.29 10.98 16.21", "the saddle": "Si34 5.44 8.28 12.55; Si37 8.31 5.64 12.51; Si42 6.75 6.81 13.88; Si49 5.90 4.99 15.15; Ge50 7.38 7.89 16.27; F74 7.97 6.29 16.61; F81 8.42 8.80 17.24; F83 5.80 8.00 16.90; F85 7.08 9.56 15.12; H86 7.04 8.44 14.54", "the path's end": "Si34 5.52 8.29 12.58; Si37 8.30 5.55 12.39; Si42 6.90 6.81 13.80; Si49 6.02 5.09 15.12; Ge50 7.83 9.90 17.49; F74 9.27 9.14 17.95; F81 7.10 10.55 18.86; F83 6.82 8.77 16.74; F85 8.20 11.15 16.39; H86 7.79 7.55 14.71"}, "run_times": ["r²SCAN+rVV10 relaxation, with the learned potential PET-MAD choosing the steps, 16 runs (80 to 86 atoms): 42 to 180 s each on 16 vCPUs (AMD EPYC, Intel Xeon).", "r²SCAN+rVV10 single point, with a search for lower electronic states, 19 runs (80 to 86 atoms): 64 to 192 s each on 16 vCPUs (AMD EPYC, Intel Xeon).", "search for the lowest product with the learned potential PET-MAD and D3(BJ), 3 runs (82 to 86 atoms): 68 to 259 s each on 16 vCPUs (AMD EPYC).", "r²SCAN+rVV10 relaxation of a molecule in the DFT code, with the learned potential PET-MAD choosing the steps, 4 runs (2 to 5 atoms): 11 to 26 s each on 8 vCPUs (AMD EPYC).", "r²SCAN+rVV10 single point of a molecule in the DFT code, with a search for lower electronic states, 4 runs (2 to 5 atoms): 15 to 24 s each on 8 vCPUs (AMD EPYC).", "relaxations with the learned potential PET-MAD and D3(BJ) (84 atoms): 215 s on 8 vCPUs (AMD EPYC).", "search for the step's paths with the learned potential PET-MAD and D3(BJ) (86 atoms): 3,363 s on 16 vCPUs (AMD EPYC).", "starts for a second search with the learned potential PET-MAD and D3(BJ) (86 atoms): 149 s on 8 vCPUs (AMD EPYC).", "searches for saddles and their ends with a learned potential, and not DFT (86 atoms): 107 s on one shared H100.", "single points on a second search's paths with the learned potential PET-MAD and D3(BJ) (86 atoms): 38 s on 4 vCPUs (Intel Xeon).", "r²SCAN+rVV10 search for saddles and their ends in the DFT code, with the learned potential PET-MAD choosing the steps (86 atoms): 1,701 s on 16 vCPUs (AMD EPYC).", "first guesses at the step's saddles with the learned potential PET-MAD and D3(BJ) (86 atoms): 184 s on 16 vCPUs (Intel Xeon).", "relaxations with a learned potential, and not DFT (81 atoms): 11 s on one shared H100.", "checks of the proposed structures with the learned potential PET-MAD and D3(BJ) (86 atoms): 26 s on 8 vCPUs (AMD EPYC).", "rev-vdW-DF2 single point of a molecule in the DFT code, with a search for lower electronic states, 2 runs (2 to 5 atoms): 9 to 19 s each on 8 vCPUs (AMD EPYC, Intel Xeon).", "RPBE single point of a molecule in the DFT code, with a search for lower electronic states, 2 runs (2 to 5 atoms): 6 to 11 s each on 8 vCPUs (AMD EPYC).", "HSE06-D3(BJ) single point of a molecule in the DFT code, with a search for lower electronic states, 2 runs (2 to 5 atoms): 12 to 15 s each on 8 vCPUs (AMD EPYC).", "ωB97M-V single point of a molecule in the DFT code, with a search for lower electronic states, 2 runs (2 to 5 atoms): 30 to 44 s each on 8 vCPUs (AMD EPYC).", "rev-vdW-DF2 single point, with a search for lower electronic states (84 atoms): 70 s on 16 vCPUs (Intel Xeon).", "RPBE single point, with a search for lower electronic states (84 atoms): 70 s on 16 vCPUs (Intel Xeon).", "HSE06-D3(BJ) single point, with a search for lower electronic states (84 atoms): 19 s on one H200.", "ωB97M-V single point, with a search for lower electronic states (84 atoms): 52 s on one H200.", "rev-vdW-DF2 single points on 4 structures in the DFT code, with a search for lower electronic states (86 atoms): 333 s on 16 vCPUs (Intel Xeon).", "RPBE single points on 4 structures in the DFT code, with a search for lower electronic states (86 atoms): 204 s on 16 vCPUs (AMD EPYC).", "HSE06-D3(BJ) single points on 4 structures in the DFT code, with a search for lower electronic states (86 atoms): 73 s on one H200.", "ωB97M-V single points on 4 structures in the DFT code, with a search for lower electronic states (86 atoms): 235 s on one H200.", "r²SCAN+rVV10 force constants by finite differences in the DFT code, 5 runs (81 to 86 atoms): 509 to 1,310 s each on 16 vCPUs (AMD EPYC, Intel Xeon).", "r²SCAN+rVV10 force constants by finite differences in the DFT code, 2 runs (2 to 5 atoms): 25 to 125 s each on 8 vCPUs (AMD EPYC, Intel Xeon).", "single points of a molecule or a capped cluster in HSE06-D3(BJ), ωB97M-V, r²SCAN+rVV10, in a triple-zeta basis, in the DFT code, 7 runs (2 to 19 atoms): 3 to 13 s each on 8 vCPUs (AMD EPYC).", "CCSD(T) of a molecule or a capped cluster in a triple-zeta basis, with MP2 in a quadruple-zeta one, in the DFT code (17 atoms): 106 s on 16 vCPUs (Intel Xeon).", "CCSD(T) of a molecule or a capped cluster in a triple-zeta basis, with MP2 in a quadruple-zeta one, in the DFT code, 3 runs (2 to 14 atoms): 4 to 52 s each on 8 vCPUs (AMD EPYC).", "CCSD(T) of a molecule or a capped cluster in a triple-zeta basis, with MP2 in a quadruple-zeta one, in the DFT code, 3 runs (19 atoms): 49 to 105 s each on 32 vCPUs (AMD EPYC, Intel Xeon)."]}